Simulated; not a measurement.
{"formula": "Hf3Te4S2", "space_group": "P3m1", "property": "orbital make-up of the electronic states", "method": {"name": "r²SCAN+rVV10, with Löwdin's projections of the states", "program": "our DFT code", "known_error": "In our tests on 61 crystals, our DFT code and VASP agreed within 0.05 eV on a centre and 1 point on a share nine times in ten, but another choice of orbitals often changes a share by 10 to 60% of itself, and typically moves a centre by 0.1 eV, or by 0.3 for an early metal's d and 0.7 for a metal's p."}, "notes": ["Our DFT code projects the states on free atoms' orbitals, made orthogonal by Löwdin's method, and our own script averages over energy, so counts and shares are approximate.", "A shell's centre is the mean energy of the middle 80% of its filled states, over all its element's atoms, and its marks are the means around their 10% and 90% points. Its count includes its share of the bonds, so a formally empty shell has one too.", "Energies are from the Fermi level, and states are counted down to −17 eV. A shell may have gaps between its marks, so its centre is a mean and needn't be a level. Weight in a distant band can pull a mark far out, and the centre too.", "Densities of states are of both spins, and are converged to about 5%, except beside narrow peaks and in dips. Those at the Fermi level are averaged over about 0.1 eV, so beside a steep edge they take in its tail.", "The rest of the states lies in shells that aren't named, such as most elements' outer s, or in no orbital, as between the atoms. Most metals' empty p shells aren't projected on, so their neighbours' counts and shares take in part of that weight.", "These states are calculated without spin–orbit coupling, which would split Hf 5d and Te 5p."], "caution": "The crystal's structure or ground state is in some doubt; see the notes after the results.", "values": {"filled_shells": {"Hf 5d": {"electrons_per_atom": 2.8, "centre_eV": null, "lower_mark_eV": null, "upper_mark_eV": -1.6}, "Te 5s": {"electrons_per_atom": 1.8, "centre_eV": -11.37, "lower_mark_eV": -12.0, "upper_mark_eV": -7.9}, "Te 5p": {"electrons_per_atom": 4.3, "centre_eV": -2.9, "lower_mark_eV": -4.9, "upper_mark_eV": -1.4}, "S 3p": {"electrons_per_atom": 4.6, "centre_eV": -4.33, "lower_mark_eV": -5.6, "upper_mark_eV": -2.4}}, "states_at_the_fermi_level_per_eV_per_atom": 0.11, "mean_states_per_eV_per_atom_in_ranges_from_the_fermi_level": {"−1.5 to 0 eV": 0.22, "−0.3 to 0 eV": 0.054, "0 to 0.3 eV": 0.28, "0 to 1.5 eV": 0.49}, "shares_at_the_fermi_level_percent": {"Hf 5d": 64, "Te 5p": 28, "S 3p": 3, "Te 5s": 1, "the rest": 4}, "states_at_the_fermi_level_per_eV_per_atom_of_its_element": {"Hf 5d": 0.22, "Te 5s": 0.003, "Te 5p": 0.071, "S 3p": 0.015}}, "structure": {"cell": {"a": 3.85, "c": 19.556}, "sites": [["Hf", "1a", 0, 0, 0], ["Hf", "1a", 0, 0, 0.3198], ["Hf", "1a", 0, 0, 0.6764], ["Te", "1b", "1/3", "2/3", 0.2277], ["Te", "1b", "1/3", "2/3", 0.5818], ["Te", "1b", "1/3", "2/3", 0.9054], ["Te", "1c", "2/3", "1/3", 0.4117], ["S", "1c", "2/3", "1/3", 0.0646], ["S", "1c", "2/3", "1/3", 0.741]], "relaxed_in": "r²SCAN+rVV10", "starting_structure": "a calculated one, made by putting other elements into a structure from the Materials Project or the Crystallography Open Database and relaxing it with the learned potential PET-OMat"}, "ground_state": {"method": "r²SCAN+rVV10", "program": "our DFT code", "energy_above_hull_meV_per_atom": 23, "magnetic_order": "none"}, "notes_on_the_results": {"notes": ["Part of Hf 5d lies far down, among the s bands, which pull its lower mark down to −10.1 eV, and can pull its centre too, which comes out at −3.94 eV, so neither is given as a value.", "Within 1.5 eV of the Fermi level the density of states, per eV and atom and averaged over about 0.1 eV, is highest (0.94) at +0.80 eV. It stays above half of that from +0.43 to +1.08 eV. Within 1.5 eV of the Fermi level it is lowest (0.040) at −0.20 eV.", "The remaining notes are on the crystal's structure and ground state.", "The crystal's relaxation moved far from the starting structure."]}, "run_times": {"this_property": ["Our DFT code, r²SCAN+rVV10 single point with density of states (9 atoms, 363 k-points, 1,600-point k-mesh for the density of states): 68 s on 16 vCPUs (AMD EPYC)."]}}